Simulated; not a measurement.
{"formula": "La2Ga3Sn3", "space_group": "Pmmm", "property": "electric field gradients and quadrupole couplings", "method": {"name": "r²SCAN", "program": "dft", "known_error": "In our tests on 74 crystals, 83 quadrupole couplings of various elements lay typically 10% from the measured ones, and within 25% four times in five, though small ones can be far off."}, "notes": ["The gradients are for atoms at rest. Vzz is the tensor's principal value of largest size. A coupling is the size of eQVzz/h, for the isotope's tabulated quadrupole moment Q (Stone, IAEA, INDC(NDS)-0833, 2021). A site's number counts its element's sites in the structure's order.", "Spin–orbit coupling is left out, which can move the gradients at and beside Sn. In our tests it moved some heavy elements' by next to nothing, and Bi's in Bi₂Se₃ by over half.", "The remaining notes are on the crystal's structure and ground state.", "r²SCAN puts grey tin, the reference for Sn, about 0.1 eV per atom too far below white tin, the metal (against the real difference in Mehl et al., arXiv:2010.07168). So a metal's formation energy can be about 0.1 eV too high for each Sn atom, as our fit to measured intermetallics also finds, with a wide scatter. That changes its energy above the hull only where elemental Sn is a competing phase."], "caution": "Some of these results are doubtful; see the notes after them.", "structure": {"cell": {"a": 4.5, "b": 4.57, "c": 9.688}, "sites": [["La", "2q", 0, 0, 0.2462], ["Ga", "1b", 0.5, 0, 0], ["Ga", "2t", 0.5, 0.5, 0.2177], ["Sn", "1d", 0.5, 0, 0.5], ["Sn", "1e", 0, 0.5, 0], ["Sn", "1g", 0, 0.5, 0.5]], "relaxed_in": "r²SCAN", "starting_structure": "a guess, made by putting other elements into another crystal's structure, and relaxing or resizing it with learned potentials"}, "values": {"sites": {"La": {"Vzz_1e21_V_per_m2": 2.58, "asymmetry": 0.9, "isotope": "139La", "quadrupole_coupling_size_MHz": 12.9, "highest_NQR_line_MHz": 2.52}, "Ga1": {"Vzz_1e21_V_per_m2": -4.83, "asymmetry": 0.89, "Vzz_axis": "along c", "isotope": "69Ga", "quadrupole_coupling_size_MHz": 20.0, "highest_NQR_line_MHz": 11.2}, "Ga2": {"Vzz_1e21_V_per_m2": 6.92, "asymmetry": 0.1, "Vzz_axis": "along c", "isotope": "69Ga", "quadrupole_coupling_size_MHz": 28.6, "highest_NQR_line_MHz": 14.3}, "Sn1": {"Vzz_1e21_V_per_m2": 17.5, "asymmetry": 0.72}, "Sn2": {"Vzz_1e21_V_per_m2": 14.2, "asymmetry": 0.18}, "Sn3": {"Vzz_1e21_V_per_m2": 16.9, "asymmetry": 0.81}}}, "ground_state": {"method": "r²SCAN", "program": "dft", "energy_above_hull_meV_per_atom": 88, "magnetic_order": "none"}, "notes_on_the_results": {"notes": ["By Löwdin's projections, Ga1's p orbital along the axis of Vzz holds 0.70 electrons, and the two across it 0.60 each on average; Ga2's p orbital along the axis of Vzz holds 0.52 electrons, and the two across it 0.67 each on average. These counts move charge from anions to cations, so they compare only between sites with like neighbours, and to about 0.03 electron. In our tests an imbalance of under 0.2 electron followed the gradient poorly.", "At La, Sn1, Sn2 and Sn3, a coarser mesh of k-points may change the gradient by up to a quarter, or by 0.04 × 10²¹ V/m² where it is small.", "Where the asymmetry is near 1, Vzz's sign and axis say little."]}, "run_times": {"this_property": ["r²SCAN single point with electric field gradients, 2 runs (8 atoms): 15 s (968 k-points) and 17 s (2,028 k-points) on 16 vCPUs (AMD EPYC).", "r²SCAN single point (8 atoms, 448 k-points): 39 s on 4 vCPUs (AMD EPYC).", "Together these used 11 vCPU-minutes."]}}